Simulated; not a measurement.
{"material": "A free film of polar orthorhombic (Pca2₁) HfO2 with (101) faces, 8 layers of cations thick, at -1.5% biaxial strain, with 1 × (OH⁻ added on the polarisation's positive face and H⁺ added on its negative one) in the cell", "series": ["A free film of polar orthorhombic (Pca2₁) HfO2 with (101) faces, 8 layers of cations thick, with 1 × (OH⁻ added on the polarisation's positive face and H⁺ added on its negative one) in the cell. What changes is the strain.", "A free film of polar orthorhombic (Pca2₁) HfO2 with (101) faces, 8 layers of cations thick, at -1.5% biaxial strain. What changes is what cancels the polarisation's bound charge.", "A free film of a compound in the phase polar orthorhombic (Pca2₁) with (101) faces, 8 layers of cations thick, at -1.5% biaxial strain, with 1 × (OH⁻ added on the polarisation's positive face and H⁺ added on its negative one) in the cell. What changes is the compound."], "method": "Plane-wave PAW DFT in VASP 6.6.1, with static nuclei and a 600 eV cutoff, on a neutral periodic film of Hf16O33H2 with 14 Å of vacuum and a dipole correction. It was cut from the crystal's r²SCAN+rVV10 structure (indexed on a cell of 5.225, 5.015 and 5.038 Å at 90.0°, 90.0° and 90.0°), with a face of 4.939 × 7.149 Å at 90.0°. Energies are on a 2×1 k-mesh that is shifted off Γ. Levels are on a 2×2 one with Γ, which can miss a band's edge, and so are HSE06's energies, as differences from r²SCAN+rVV10's. One-shot HSE06 is HSE06's energy and levels on r²SCAN+rVV10's orbitals, without self-consistency. There is no vibrational energy, substrate or electrode. The learned potential PET-MAD, with an electrostatic term of ours, relaxed 792 arrangements of a face on 1 cut of the crystal, with the inside held, and then 30 whole films. It also relaxed 2 starts made from the forms that like films take at another thickness or strain, in a smaller cell or in a like compound. With steps from PET-MAD, r²SCAN+rVV10 relaxed 1 structure. No larger cell was searched, and no other phase unless this film or a like one fell into it. Every atom was free, with no symmetry. The other functionals' values are single points on that structure and on its crystal's. By our own marks, a film keeps its phase if at most a twentieth of its middle layers' bonds break, as few are new, and as vectors they lie within 0.35 Å of the crystal's on average. A bond that moves by over 1.2 Å counts as broken.", "known_errors": ["We have no measured energy for this sort of ending.", "The crystals' ionisation energies in HSE06, one-shot or self-consistent, against 9 from photoemission on oxides and GaN: 7% off on average (our mark is 10%), and 3 are too large in size; the changes between them are 71% off (mark 50%), and 24 of 27 go the right way. This missed our marks.", "A search with twice the effort, from another seed, found a lower form, by over 0.02 J/m², in 3 of 34 films with an ending or moved ions that keep their phase. The largest gain was 0.09 J/m², or 8% of their mean surface energy.", "The records give the forms so found, but a film with no such start may have missed as much.", "With hydrogen on the faces, the levels depend on which of several nearly tied arrangements is lowest. In 33 of our first 94 watered films with several forms, those within 0.1 eV of each other differed by over 0.5 eV in the vacuum's step, and by up to 1.9 eV, or 30% of an ionisation energy.", "In PBEsol, Quantum ESPRESSO's energies for each area differ from VASP's by 1.1% on average, in 82 of our bare films.", "On average over the 348 of our bare HfO2 films that had both, one-shot HSE06 differs from self-consistent HSE06 by 0.3% in the energy for each area, +0.05 eV (+0.6%) in the ionisation energy and +0.13 eV (+2.5%) in the gap.", "Another code, our DFT code, with its own PAW files, puts the polar, antipolar and tetragonal crystals' r²SCAN+rVV10 energies over the monoclinic's within 2.1 meV per cation of VASP's, and within 3.5%."], "doubts": ["Some of these results are doubtful; see the notes after them."], "thickness_at_the_crystal's_density_nm": 1.47, "r²SCAN+rVV10_phase": "Of the 81 bonds that its middle has as cut, it has broken 0, and it has made 0 new. As vectors they lie 0.10 Å from the crystal's. The coordination there is 6.8. So it keeps its phase.", "energies": {"about": "The film's energy over that of its crystal under the same strain and the gases, for the area of its two faces, so it's their mean. The cell takes up 1 H2O, as free molecules at 0 K.", "surface_energy_J_per_m2": {"r²SCAN+rVV10": 1.5, "r²SCAN": 1.281, "PBEsol": 1.193, "LDA": 1.357, "one-shot HSE06": 1.2, "HSE06": 1.196, "spread_as_percent_of_the_main_value": 20}, "the_compound's_usual_phase": "monoclinic (P2₁/c)", "the_film's_energy_over_that_phase's_crystal_and_the_gases_meV_per_cation": {"r²SCAN+rVV10": 478.3, "r²SCAN": 440.8, "PBEsol": 408.5, "LDA": 423.3, "one-shot HSE06": 425.1, "HSE06": 424.4}, "its_own_crystal's_part_of_that_meV_per_cation": {"r²SCAN+rVV10": 65.0, "r²SCAN": 88.0, "PBEsol": 79.7, "LDA": 49.6, "one-shot HSE06": 94.5, "HSE06": 95.0}, "energy_of_the_change_from_the_bare_film_eV": {"for": "each pair of charges", "r²SCAN+rVV10": -4.053, "r²SCAN": -3.781, "PBEsol": -3.61, "LDA": -4.094, "one-shot HSE06": -3.424, "HSE06": -3.406, "methods_agree_on_the_sign": "yes"}}, "r²SCAN+rVV10_stress": {"about": "The film's stress beyond its crystal's, as the mean of its two faces. It's positive where a face would shrink, and x is along the cell's first axis.", "surface_stress_N_per_m": {"xx": 1.13, "yy": 5.78, "xy": -1.47}, "the_crystal's_own_GPa": {"xx": -6.95, "yy": -6.37, "xy": 0.06}}, "r²SCAN+rVV10_polarisation": {"the_crystal's_bound_charge_by_formal_charges": "0.95 e on each face of the cell (43 μC/cm²), positive on the bottom", "opposite_charge_of_the_moved_ions_e": 1, "cations'_mean_shift_against_the_anions_along_x_y_and_the_normal_A": {"in_the_crystal": [0.0, -0.202, -0.217], "in_the_film's_middle": [0.0, -0.225, -0.241]}, "about_that_shift": "The film's is the crystal's, plus the mean change in each middle cation's offset from the centre of the 8 anions that are its nearest in the unstrained crystal.", "that_shift_in_the_middle_along_the_crystal's_as_percent_of_it": 111}, "levels_eV": {"the_top's_vacuum_over_the_bottom's": {"r²SCAN+rVV10": -0.12, "r²SCAN": -0.12, "PBEsol": -0.1, "LDA": -0.06, "HSE06": -0.2}, "about_the_edges": "Against the vacuum beside each face. The film's own edges are its last filled and first empty levels, wherever in the film they lie. The crystal's edges are those of the bulk, placed by the mean potential at the middle layers' cations, so they leave out surface states and confinement.", "the_film's_own_edges": {"r²SCAN+rVV10": {"top": {"ionisation_energy": 6.05, "electron_affinity": 1.64}, "bottom": {"ionisation_energy": 6.17, "electron_affinity": 1.76}, "gap": 4.41}, "one-shot HSE06": {"top": {"ionisation_energy": 6.81, "electron_affinity": 1.36}, "bottom": {"ionisation_energy": 6.93, "electron_affinity": 1.48}, "gap": 5.45}, "HSE06": {"top": {"ionisation_energy": 6.72, "electron_affinity": 1.41}, "bottom": {"ionisation_energy": 6.92, "electron_affinity": 1.61}, "gap": 5.31}}, "the_crystal's_edges": {"r²SCAN+rVV10": {"top": {"ionisation_energy": 6.27, "electron_affinity": 1.32}, "bottom": {"ionisation_energy": 6.39, "electron_affinity": 1.44}, "gap": 4.95}, "one-shot HSE06": {"top": {"ionisation_energy": 7.02, "electron_affinity": 0.83}, "bottom": {"ionisation_energy": 7.14, "electron_affinity": 0.96}, "gap": 6.19}, "HSE06": {"top": {"ionisation_energy": 6.91, "electron_affinity": 0.82}, "bottom": {"ionisation_energy": 7.11, "electron_affinity": 1.01}, "gap": 6.1}}, "change_in_the_crystal's_ionisation_energy_from_the_bare_film_as_the_faces'_mean": {"r²SCAN+rVV10": -0.49, "one-shot HSE06": -0.49, "HSE06": -0.52, "methods_agree_on_the_sign": "yes"}}, "r²SCAN+rVV10_structure": {"about": "Coordinations are Hoppe's effective ones, with their weighted bond lengths. An anion's charge is Bader's, with its hydrogens'. A face's anions are those down to 1.2 Å under its outer layer of cations.", "space_group_within_0.05_A": "P1", "its_cut_leaves_two_like_faces": false, "the_crystal": {"coordination": 6.8, "bond_A": 2.12, "bader_charge_e": 2.66, "anions": ["4 O on 3 cations at 2.09 Å, -1.32 e", "4 O on 4 cations at 2.16 Å, -1.34 e"]}, "layers_of_cations_from_the_top": {"coordination": [5.2, 6.4, 6.8, 6.8, 6.7, 6.8, 6.8, 5.3], "bond_A": [2.06, 2.111, 2.12, 2.121, 2.121, 2.131, 2.151, 2.063], "bader_charge_e": [2.59, 2.65, 2.66, 2.66, 2.66, 2.66, 2.64, 2.59]}, "spacings_between_them_A": [1.653, 1.927, 1.809, 1.842, 1.839, 1.838, 1.675], "their_changes_from_the_crystal's_percent": [-10.0, 4.9, -1.5, 0.2, 0.1, 0.0, -8.8], "each_face's_anions_and_any_foreign_ones_inside": {"top": ["1 O on 2 cations at 1.97 Å, -1.25 e", "3 O on 3 cations at 2.12 Å, -1.31 e", "1 OH on 2 cations at 2.20 Å, -0.70 e"], "bottom": ["1 O on 2 cations at 2.01 Å, -1.27 e", "3 O on 3 cations at 2.15 Å, -1.32 e", "1 OH on 2 cations at 2.20 Å, -0.69 e"]}, "cell_A": [[4.939, 0.0, 0.0], [0.0, 7.149, 0.0], [0.0, 0.0, 29.0]], "fractional_positions": {"H": "0.0942 0.9609 0.7586; 0.7993 0.2097 0.2414", "O": "0.8976 0.9644 0.7578; 0.5651 0.4631 0.7293; 0.0673 0.5953 0.7216; 0.4564 0.9824 0.7208; 0.0658 0.2151 0.6910; 0.4542 0.7213 0.6609; 0.9158 0.8497 0.6601; 0.5338 0.2397 0.6577; 0.9244 0.4808 0.6273; 0.5412 0.9827 0.5980; 0.0733 0.1086 0.5967; 0.4553 0.4960 0.5941; 0.0738 0.7420 0.5644; 0.4529 0.2417 0.5340; 0.9175 0.3704 0.5328; 0.5412 0.7554 0.5314; 0.9123 0.0039 0.5025; 0.5423 0.5005 0.4708; 0.0801 0.6370 0.4708; 0.4466 0.0158 0.4674; 0.0869 0.2629 0.4402; 0.9067 0.9109 0.4097; 0.4524 0.7674 0.4081; 0.5509 0.2716 0.4016; 0.9048 0.5336 0.3817; 0.0849 0.1983 0.3476; 0.4361 0.5468 0.3436; 0.5488 0.0260 0.3376; 0.1054 0.8351 0.3262; 0.8507 0.5451 0.2916; 0.3948 0.3212 0.2743; 0.8635 0.1464 0.2685; 0.3495 0.8218 0.2497", "Hf": "0.7119 0.2053 0.7207; 0.7304 0.7356 0.7172; 0.2504 0.4691 0.6689; 0.2684 0.9932 0.6550; 0.7270 0.7193 0.6001; 0.7263 0.2583 0.5909; 0.2626 0.9821 0.5372; 0.2672 0.5149 0.5290; 0.7295 0.2386 0.4728; 0.7252 0.7769 0.4664; 0.2671 0.4981 0.4122; 0.2687 0.0398 0.4001; 0.7457 0.7631 0.3528; 0.7207 0.3125 0.3329; 0.2488 0.0537 0.2861; 0.2397 0.5932 0.2840"}}, "notes_on_the_results": {"doubts": ["The bare film that its change counts from is only metastable, 0.10 J/m² over one that has left the phase, in r²SCAN+rVV10."]}, "run_times": ["a crystal's r²SCAN+rVV10 relaxation in VASP, with steps from PET-MAD, 2 runs (12 atoms): 430 to 516 s each on 8 vCPUs (AMD EPYC, Intel Xeon).", "a search of the faces with the learned potential PET-MAD, 5 runs (48 to 51 atoms): 304 to 452 s each on 16 vCPUs (AMD EPYC, Intel Xeon).", "a film's r²SCAN+rVV10 relaxation in VASP, with steps from PET-MAD, 13 runs (48 to 51 atoms): 332 to 2,162 s each on 16 vCPUs (AMD EPYC, Intel Xeon).", "relaxations with the learned potential PET-MAD, 5 runs (48 to 51 atoms): 38 to 123 s each on 8 vCPUs (AMD EPYC, Intel Xeon).", "a film's single points in VASP, in r²SCAN+rVV10, r²SCAN, PBEsol and the LDA, with Bader's charges by critic2, 2 runs (48 to 51 atoms): 589 to 671 s each on 16 vCPUs (AMD EPYC, Intel Xeon).", "a film's one-shot HSE06 single point in VASP, after one in r²SCAN+rVV10, 2 runs (48 to 51 atoms): 610 to 727 s each on 16 vCPUs (AMD EPYC, Intel Xeon).", "a film's HSE06 single point in VASP, after one in r²SCAN+rVV10, 2 runs (48 to 51 atoms): 4,609 to 4,615 s each on 32 vCPUs (AMD EPYC).", "a crystal's single points in VASP, in r²SCAN+rVV10, r²SCAN, PBEsol and the LDA, with Bader's charges by critic2, 3 runs (12 atoms): 165 to 257 s each on 8 vCPUs (AMD EPYC).", "a crystal's one-shot HSE06 single point in VASP, after one in r²SCAN+rVV10, 4 runs (12 atoms): 124 to 227 s each on 8 vCPUs (AMD EPYC, Intel Xeon).", "a crystal's HSE06 single point in VASP, after one in r²SCAN+rVV10, 4 runs (12 atoms): 583 to 1,042 s each on 32 vCPUs (AMD EPYC).", "a crystal's r²SCAN+rVV10 relaxation in VASP, with steps from PET-MAD (12 atoms): 473 s on 16 vCPUs (AMD EPYC).", "a crystal's single points in VASP, in r²SCAN+rVV10, r²SCAN, PBEsol and the LDA, with Bader's charges by critic2 (12 atoms): 176 s on 16 vCPUs (AMD EPYC).", "a molecule's r²SCAN+rVV10 relaxation in VASP, and its single points in the other functionals (3 atoms): 457 s on 16 vCPUs (AMD EPYC)."]}